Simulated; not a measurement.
{"formula": "Zr6CuC4", "space_group": "Cmcm", "property": "orbital make-up of the electronic states", "method": {"name": "r²SCAN, with Löwdin's projections of the states", "program": "our DFT code", "known_error": "In our tests on 61 crystals, our DFT code and VASP agreed within 0.05 eV on a centre and 1 point on a share nine times in ten, but another choice of orbitals often changes a share by 10 to 60% of itself, and typically moves a centre by 0.1 eV, or by 0.3 for an early metal's d and 0.7 for a metal's p."}, "notes": ["Our DFT code projects the states on free atoms' orbitals, made orthogonal by Löwdin's method, and our own script averages over energy, so counts and shares are approximate.", "A shell's centre is the mean energy of the middle 80% of its filled states, over all its element's atoms, and its marks are the means around their 10% and 90% points. Its count includes its share of the bonds, so a formally empty shell has one too.", "Energies are from the Fermi level, and states are counted down to −12 eV, or −17 for Zr 4d and C 2p. A shell may have gaps between its marks, so its centre is a mean and needn't be a level. Weight in a distant band can pull a mark far out, and the centre too.", "Densities of states are of both spins, and are converged to about 5%, except beside narrow peaks and in dips. Those at the Fermi level are averaged over about 0.1 eV, so beside a steep edge they take in its tail.", "The rest of the states lies in shells that aren't named, such as most elements' outer s, or in no orbital, as between the atoms. Most metals' empty p shells aren't projected on, so their neighbours' counts and shares take in part of that weight."], "structure": {"cell": {"a": 3.364, "b": 11.154, "c": 17.579}, "sites": [["Zr", "4a", 0, 0, 0], ["Zr", "4c", 0, 0.1588, 0.25], ["Zr", "8f", 0, 0.2754, 0.5782], ["Zr", "8f", 0, 0.4607, 0.1526], ["Cu", "4c", 0, 0.8405, 0.25], ["C", "8f", 0, 0.0892, 0.1231], ["C", "8f", 0, 0.3612, 0.0402]], "relaxed_in": "r²SCAN", "starting_structure": "a calculated one from the Alexandria database"}, "values": {"filled_shells": {"Zr 4d": {"electrons_per_atom": 2.9, "centre_eV": -2.51, "lower_mark_eV": null, "upper_mark_eV": -0.5}, "Cu 3d": {"electrons_per_atom": 9.6, "centre_eV": -3.55, "lower_mark_eV": -4.0, "upper_mark_eV": -2.9}, "C 2p": {"electrons_per_atom": 3.3, "centre_eV": -2.8, "lower_mark_eV": -4.3, "upper_mark_eV": -1.7}}, "states_at_the_fermi_level_per_eV_per_atom": 0.38, "mean_states_per_eV_per_atom_in_ranges_from_the_fermi_level": {"−1.5 to 0 eV": 0.44, "−0.3 to 0 eV": 0.37, "0 to 0.3 eV": 0.42, "0 to 1.5 eV": 0.37}, "shares_at_the_fermi_level_percent": {"Zr 4d": 73, "C 2p": 9, "Cu 3d": 4, "the rest": 14}, "states_at_the_fermi_level_per_eV_per_atom_of_its_element": {"Zr 4d": 0.51, "Cu 3d": 0.15, "C 2p": 0.099}}, "ground_state": {"method": "r²SCAN", "program": "our DFT code", "energy_above_hull_meV_per_atom": 9, "magnetic_order": "none"}, "notes_on_the_results": {"notes": ["Part of Zr 4d lies far down, among the s bands, which pull its lower mark down to −7.3 eV, so that isn't given as a value.", "Within 1.5 eV of the Fermi level the density of states, per eV and atom and averaged over about 0.1 eV, is highest (0.75) at −0.75 eV. It stays above half of that from −1.18 to −0.23 eV. Within 1.5 eV of the Fermi level it is lowest (0.15) at the lower end of that range."]}, "run_times": {"this_property": ["Our DFT code, r²SCAN single point with density of states (22 atoms, 363 k-points, 1,600-point k-mesh for the density of states): 1.7 min on 16 vCPUs (AMD EPYC)."]}}